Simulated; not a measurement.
{"formula": "HgZr2I4", "space_group": "C2/m", "property": "spin–orbit splittings at the band edges", "method": {"name": "r²SCAN with spin–orbit coupling", "program": "dft", "known_error": "In our tests on 11 semiconductors with no atom heavier than tellurium, r²SCAN's split-off energies were typically 5% under the measured ones (in Carrier and Wei, arXiv:cond-mat/0403409), while its gaps are usually too narrow, and its spin splittings have had only one test against measurement (Sakano et al., arXiv:1205.3005)."}, "notes": ["The bands, and so the gap, were made self-consistent with spin–orbit coupling, with no atom moved.", "The crystal has an inversion, which with time reversal keeps every level twofold, so no band's spins are split.", "Coordinates of k are in the reciprocal axes of the conventional cell."], "caution": "The crystal's structure or ground state is in some doubt; see the notes after the results.", "structure": {"cell": {"a": 19.229, "b": 3.74, "c": 6.851, "beta": 91.06}, "sites": [["Hg", "2a", 0, 0, 0], ["Zr", "4i", 0.2532, 0, 0.3136], ["I", "4i", 0.1344, 0, 0.5725], ["I", "4i", 0.334, 0, 0.9247]], "relaxed_in": "r²SCAN+rVV10", "starting_structure": "a calculated one from the Alexandria database"}, "values": {"r²SCAN_gap_without_the_coupling_eV": 0.36, "r²SCAN_gap_with_the_coupling_eV": 0.35, "valence_top_at": "near k = (0, 0.17, 0)", "conduction_bottom_at": "near k = (0.98, 0.15, −0.5)", "valence_spin_splitting_meV": 0, "valence_spin_splitting_coefficient_α_eV_Å": 0, "conduction_spin_splitting_meV": 0, "conduction_spin_splitting_coefficient_α_eV_Å": 0}, "ground_state": {"method": "r²SCAN+rVV10", "program": "dft", "energy_above_hull_meV_per_atom": 75, "magnetic_order": "none"}, "notes_on_the_results": {"notes": ["Without the coupling, neither edge is a threefold level that lies clear of the other bands, so no split-off energy is given.", "The remaining notes are on the crystal's structure and ground state.", "The crystal's relaxation moved far from the starting structure.", "The crystal's strongest bonds, judged by their lengths, formed layers before its relaxation, and now form a three-dimensional network.", "In r²SCAN+rVV10, a gap as narrow as this crystal's is often half the real one, or less."]}, "run_times": {"this_property": ["r²SCAN single point, 2 runs (7 atoms): 10 s (36 k-points) and 15 s (160 k-points) on 4 vCPUs (Intel Xeon).", "r²SCAN single point with band energies (7 atoms, 135 k-points, bands at 158 k-points): 12 s on 16 vCPUs (Intel Xeon).", "r²SCAN single point with band energies (7 atoms, 135 k-points, bands at 17 k-points): 17 s on 4 vCPUs (Intel Xeon).", "r²SCAN+SOC single point with band energies (7 atoms, 60 k-points, with a search for the band edges over many further k-points): 9 s on 16 vCPUs (Intel Xeon).", "Together these used 8.4 vCPU-minutes."]}}